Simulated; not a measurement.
{"formula": "VSbF2", "space_group": "C2/m", "property": "plasma frequency and Fermi velocity", "method": {"name": "r²SCAN+U+rVV10 (U = 1 eV on V)", "program": "The DFT code and BoltzTraP2 26.3.1", "known_error": "In our tests on 28 metals, its plasma frequencies missed the measured ones by 13% in the median and were mostly too high, most of all in the magnets Fe and FeSn, at 1.7 and 2.6 times the measured."}, "notes": ["BoltzTraP2 interpolated the bands from 7818 irreducible k-points. The sums over the Fermi surface are at 300 K, without spin–orbit coupling. The plasma frequency is Drude's, unscreened. All electrons are taken to have one mean free path λ, which isn't calculated. Correlations that make electrons heavier are left out.", "These figures depend on the U, and this method can leave a real Mott insulator metallic.", "These are the figures of the magnetic order that is given, and can change much with that order.", "The remaining notes are on the crystal's structure and ground state.", "r²SCAN+U+rVV10 can choose the wrong magnetic order, or give one to a crystal that really has none.", "With a U, an order of the d orbitals can distort a crystal far more than it really does."], "caution": "Some of these results are doubtful; see the notes after them.", "values": {"plasma_frequency_eV": 6.36, "rms_fermi_velocity_1e5_m_per_s": 11.0, "resistivity_times_mean_free_path_1e-16_ohm_m2": 15.3, "lowest_plasma_frequency_eV": null, "highest_plasma_frequency_eV": 7.84, "resistivity_times_mean_free_path_along_best_axis_1e-16_ohm_m2": 9.92, "resistivity_times_mean_free_path_along_worst_axis_1e-16_ohm_m2": null}, "structure": {"cell": {"a": 5.41, "b": 3.229, "c": 8.44, "beta": 91.14}, "sites": [["V", "2a", 0, 0, 0], ["Sb", "2c", 0, 0, 0.5], ["F", "4i", 0.3419, 0, 0.1158]], "relaxed_in": "r²SCAN+U+rVV10 (U = 1 eV on V)", "starting_structure": "a calculated one from the Alexandria database"}, "ground_state": {"method": "r²SCAN+U+rVV10", "program": "dft", "energy_above_hull_meV_per_atom": 294, "magnetic_order": "antiferromagnetic"}, "notes_on_the_results": {"notes": ["The plasma frequency is 7.84 eV along b, 7.73 along a and 0.38 along c, with a root mean square of 6.36. On their own k-mesh, these sums have 0.23 states per eV and atom at the Fermi level.", "The resistivity times λ is 9.92 × 10⁻¹⁶ Ω m² along b, 10.5 along a and 2400 along c, with a harmonic mean of 15.3. A product of over 999 isn't given as a value, since it is only rough, and the k-mesh's noise can make it far too low.", "The figures for the poorest direction aren't settled, since a plasma frequency differs by 0.34 eV between the two densest k-meshes that were used.", "The remaining notes are on the crystal's structure and ground state.", "The crystal's relaxation began in space group R-3m with 4 atoms in the primitive cell, and didn't keep that symmetry.", "The crystal comes out as a metal with its U, which suits insulators: a U favours moments, and an order of charges or orbitals that would open a gap can be missed."]}, "run_times": {"this_property": ["r²SCAN+U+rVV10 single point with band energies, 14 runs (8 atoms, 1,728 k-points, spin-polarised): from 30 s (bands at 320 k-points) to 89 s (bands at 1,651 k-points) on 16 vCPUs (AMD EPYC), summing to 13 min.", "BoltzTraP2, band interpolation and Boltzmann transport, 3 runs (8 atoms, 8 bands): from 15 s (432 irreducible k-points) to 19 s (1,006 irreducible k-points) on 4 vCPUs (Intel Xeon), summing to 53 s.", "BoltzTraP2, band interpolation and Boltzmann transport, 2 runs (8 atoms, 8 bands): 48 s (3,302 irreducible k-points) and 2.7 min (7,818 irreducible k-points) on 32 vCPUs (AMD EPYC).", "Together these used 5.3 vCPU-hours."]}}